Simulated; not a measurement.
{"formula": "Bi2ZnB2O7", "space_group": "Pba2", "property": "Raman spectrum", "method": {"name": "harmonic modes at Γ, from force constants, Born charges and Raman tensors by perturbation theory in r²SCAN, with Placzek's formula for a powder's areas at 532 nm and 300 K, off resonance", "program": "The DFT code, with our own scripts for the modes, their symmetries and their areas", "known_error": "In our tests on 40 insulators, half of 110 measured Raman lines were met within 1.4%, and nine in ten within 7%; the line of largest area was the one that is measured strongest in 8 of 10 crystals (whose spectra we took from memory), and no efficiency was set against a measured one."}, "notes": ["Strongest means of largest area. Widths aren't calculated, and a narrow line may stand taller.", "Only a few kinds of bond are examined in naming a mode's motion, so it may also stretch others.", "The vibrations are calculated without spin–orbit coupling, which can shift them with such heavy atoms.", "Stability away from Γ wasn't calculated.", "The remaining notes are on the crystal's structure and ground state.", "With spin–orbit coupling a gap in r²SCAN is usually too narrow, so it needn't be nearer the real one than the gap without."], "caution": "The crystal's structure or ground state is in some doubt; see the notes after the results.", "values": {"lines_allowed_by_symmetry": 141, "strongest_line_cm-1": 77, "strongest_line_percent_of_area": 14, "strongest_line_efficiency_1e-9_per_cm_per_sr": 120, "total_efficiency_1e-9_per_cm_per_sr": 880, "lines": [{"frequency_cm-1": 53, "symmetry": "B1", "area_percent_of_strongest": 2, "kinetic_energy_and_motion": "Bi 77%, O 17%"}, {"frequency_cm-1": 54, "symmetry": "B1", "area_percent_of_strongest": 2, "kinetic_energy_and_motion": "Bi 72%, O 17%"}, {"frequency_cm-1": 55, "symmetry": "A1", "area_percent_of_strongest": 3, "kinetic_energy_and_motion": "Bi 86%"}, {"frequency_cm-1": 58, "symmetry": "B2", "area_percent_of_strongest": 4, "kinetic_energy_and_motion": "Bi 87%"}, {"frequency_cm-1": 64, "symmetry": "A2", "area_percent_of_strongest": 3, "kinetic_energy_and_motion": "Bi 91%"}, {"frequency_cm-1": 67, "symmetry": "B2", "area_percent_of_strongest": 26, "kinetic_energy_and_motion": "Bi 86%"}, {"frequency_cm-1": 69, "symmetry": "A1", "area_percent_of_strongest": 3, "kinetic_energy_and_motion": "Bi 81%"}, {"frequency_cm-1": 69, "symmetry": "A2", "area_percent_of_strongest": 10, "kinetic_energy_and_motion": "Bi 87%"}, {"frequency_cm-1": 71, "symmetry": "B1", "area_percent_of_strongest": 14, "kinetic_energy_and_motion": "Bi 60%, O 37%"}, {"frequency_cm-1": 76, "symmetry": "B2", "area_percent_of_strongest": "<1", "kinetic_energy_and_motion": "Bi 68%, O 26%"}, {"frequency_cm-1": 76, "symmetry": "A2", "area_percent_of_strongest": "<1", "kinetic_energy_and_motion": "Bi 90%"}, {"frequency_cm-1": 77, "symmetry": "A1", "area_percent_of_strongest": 100, "kinetic_energy_and_motion": "Bi 60%, O 25%"}, {"frequency_cm-1": 81, "symmetry": "B1", "area_percent_of_strongest": 3, "kinetic_energy_and_motion": "Bi 67%, O 25%"}, {"frequency_cm-1": 88, "symmetry": "A1", "area_percent_of_strongest": 23, "kinetic_energy_and_motion": "Bi 81%"}, {"frequency_cm-1": 95, "symmetry": "B2", "area_percent_of_strongest": "<1", "kinetic_energy_and_motion": "Bi 65%, O 30%"}, {"frequency_cm-1": 95, "symmetry": "A2", "area_percent_of_strongest": 19, "kinetic_energy_and_motion": "Bi 82%, O 16%"}, {"frequency_cm-1": 99, "symmetry": "B1", "area_percent_of_strongest": 2, "kinetic_energy_and_motion": "Bi 42%, O 36%, Zn 18%"}, {"frequency_cm-1": 103, "symmetry": "A1", "area_percent_of_strongest": 10, "kinetic_energy_and_motion": "O 59%, Bi 33%"}, {"frequency_cm-1": 104, "symmetry": "B2", "area_percent_of_strongest": 3, "kinetic_energy_and_motion": "O 36%, Bi 31%, Zn 29%"}, {"frequency_cm-1": 107, "symmetry": "A2", "area_percent_of_strongest": 2, "kinetic_energy_and_motion": "Bi 79%"}, {"frequency_cm-1": 113, "symmetry": "B2", "area_percent_of_strongest": 13, "kinetic_energy_and_motion": "O 89%"}, {"frequency_cm-1": 117, "symmetry": "B1", "area_percent_of_strongest": "<1", "kinetic_energy_and_motion": "O 38%, Bi 31%, Zn 25%"}, {"frequency_cm-1": 117, "symmetry": "B2", "area_percent_of_strongest": "<1", "kinetic_energy_and_motion": "O 60%, Bi 26%"}, {"frequency_cm-1": 121, "symmetry": "B2", "area_percent_of_strongest": "<1", "kinetic_energy_and_motion": "O 45%, Bi 43%"}, {"frequency_cm-1": 122, "symmetry": "B1", "area_percent_of_strongest": 2, "kinetic_energy_and_motion": "Bi 46%, O 36%"}, {"frequency_cm-1": 124, "symmetry": "A2", "area_percent_of_strongest": 2, "kinetic_energy_and_motion": "Bi 69%, Zn 25%"}, {"frequency_cm-1": 127, "symmetry": "B1", "area_percent_of_strongest": 4, "kinetic_energy_and_motion": "Bi 43%, O 35%, Zn 19%"}, {"frequency_cm-1": 129, "symmetry": "A2", "area_percent_of_strongest": 1, "kinetic_energy_and_motion": "O 61%, Zn 28%"}, {"frequency_cm-1": 138, "symmetry": "B1", "area_percent_of_strongest": 2, "kinetic_energy_and_motion": "O 79%"}, {"frequency_cm-1": 141, "symmetry": "B2", "area_percent_of_strongest": 10, "kinetic_energy_and_motion": "O 41%, Bi 29%, Zn 27%"}, {"frequency_cm-1": 142, "symmetry": "A1", "area_percent_of_strongest": 57, "kinetic_energy_and_motion": "Bi 57%, Zn 25%, O 17%"}, {"frequency_cm-1": 152, "symmetry": "A2", "area_percent_of_strongest": "<1", "kinetic_energy_and_motion": "O 68%, Zn 19%"}, {"frequency_cm-1": 152, "symmetry": "A1", "area_percent_of_strongest": 9, "kinetic_energy_and_motion": "Zn 38%, Bi 37%, O 25%"}, {"frequency_cm-1": 157, "symmetry": "A1", "area_percent_of_strongest": 28, "kinetic_energy_and_motion": "O 63%, Bi 25%"}, {"frequency_cm-1": 157, "symmetry": "B1", "area_percent_of_strongest": 8, "kinetic_energy_and_motion": "O 75%, Bi 16%"}, {"frequency_cm-1": 158, "symmetry": "B2", "area_percent_of_strongest": 11, "kinetic_energy_and_motion": "O 58%, Bi 27%"}, {"frequency_cm-1": 166, "symmetry": "A2", "area_percent_of_strongest": "<1", "kinetic_energy_and_motion": "O 55%, Zn 29%"}, {"frequency_cm-1": 170, "symmetry": "A1", "area_percent_of_strongest": 7, "kinetic_energy_and_motion": "Zn 52%, O 33%"}, {"frequency_cm-1": 174, "symmetry": "B2", "area_percent_of_strongest": 3, "kinetic_energy_and_motion": "O 59%, Zn 31%"}, {"frequency_cm-1": 180, "symmetry": "B1", "area_percent_of_strongest": "<1", "kinetic_energy_and_motion": "O 59%, Zn 25%"}, {"frequency_cm-1": 185, "symmetry": "B1", "area_percent_of_strongest": 1, "kinetic_energy_and_motion": "O 46%, Zn 41%"}, {"frequency_cm-1": 186, "symmetry": "B2", "area_percent_of_strongest": 2, "kinetic_energy_and_motion": "Zn 59%, O 24%"}, {"frequency_cm-1": 187, "symmetry": "A2", "area_percent_of_strongest": 8, "kinetic_energy_and_motion": "O 39%, Zn 33%, Bi 23%"}, {"frequency_cm-1": 191, "symmetry": "A1", "area_percent_of_strongest": 5, "kinetic_energy_and_motion": "O 61%, Zn 18%, Bi 16%"}, {"frequency_cm-1": 196, "symmetry": "A2", "area_percent_of_strongest": "<1", "kinetic_energy_and_motion": "O 48%, Zn 40%"}, {"frequency_cm-1": 198, "symmetry": "B2", "area_percent_of_strongest": 3, "kinetic_energy_and_motion": "O 70%"}, {"frequency_cm-1": 201, "symmetry": "B1", "area_percent_of_strongest": 5, "kinetic_energy_and_motion": "Zn 50%, O 27%, Bi 20%"}, {"frequency_cm-1": 202, "symmetry": "A1", "area_percent_of_strongest": 7, "kinetic_energy_and_motion": "Zn 55%, O 28%, Bi 16%"}, {"frequency_cm-1": 206, "symmetry": "A2", "area_percent_of_strongest": 2, "kinetic_energy_and_motion": "O 54%, Zn 30%"}, {"frequency_cm-1": 219, "symmetry": "B1", "area_percent_of_strongest": 5, "kinetic_energy_and_motion": "O 77%, B 16%"}, {"frequency_cm-1": 220, "symmetry": "B2", "area_percent_of_strongest": 2, "kinetic_energy_and_motion": "O 50%, Zn 31%, Bi 16%"}, {"frequency_cm-1": 222, "symmetry": "A2", "area_percent_of_strongest": 4, "kinetic_energy_and_motion": "O 53%, Zn 40%"}, {"frequency_cm-1": 222, "symmetry": "A1", "area_percent_of_strongest": 38, "kinetic_energy_and_motion": "O 73%"}, {"frequency_cm-1": 233, "symmetry": "A1", "area_percent_of_strongest": 32, "kinetic_energy_and_motion": "O 91%"}, {"frequency_cm-1": 241, "symmetry": "B1", "area_percent_of_strongest": "<1", "kinetic_energy_and_motion": "O 78%"}, {"frequency_cm-1": 250, "symmetry": "A1", "area_percent_of_strongest": 7, "kinetic_energy_and_motion": "O 89%"}, {"frequency_cm-1": 258, "symmetry": "B2", "area_percent_of_strongest": 1, "kinetic_energy_and_motion": "O 74%, Zn 16%"}, {"frequency_cm-1": 262, "symmetry": "A2", "area_percent_of_strongest": 1, "kinetic_energy_and_motion": "O 82%"}, {"frequency_cm-1": 264, "symmetry": "A2", "area_percent_of_strongest": "<1", "kinetic_energy_and_motion": "O 86%"}, {"frequency_cm-1": 275, "symmetry": "A1", "area_percent_of_strongest": 2, "kinetic_energy_and_motion": "O 81%"}, {"frequency_cm-1": 276, "symmetry": "A2", "area_percent_of_strongest": 2, "kinetic_energy_and_motion": "O 89%"}, {"frequency_cm-1": 277, "symmetry": "B2", "area_percent_of_strongest": 2, "kinetic_energy_and_motion": "O 81%"}, {"frequency_cm-1": 284, "symmetry": "B1", "area_percent_of_strongest": "<1", "kinetic_energy_and_motion": "O 90%"}, {"frequency_cm-1": 290, "symmetry": "B1", "area_percent_of_strongest": 1, "kinetic_energy_and_motion": "O 72%, Zn 16%"}, {"frequency_cm-1": 310, "symmetry": "B2", "area_percent_of_strongest": "<1", "kinetic_energy_and_motion": "O 77%"}, {"frequency_cm-1": 312, "symmetry": "A1", "area_percent_of_strongest": 1, "kinetic_energy_and_motion": "O 91%; bends B₂O₇ groups"}, {"frequency_cm-1": 328, "symmetry": "A2", "area_percent_of_strongest": 1, "kinetic_energy_and_motion": "O 88%; bends B₂O₅ groups"}, {"frequency_cm-1": 352, "symmetry": "A1", "area_percent_of_strongest": 14, "kinetic_energy_and_motion": "O 85%"}, {"frequency_cm-1": 355, "symmetry": "A2", "area_percent_of_strongest": "<1", "kinetic_energy_and_motion": "O 89%"}, {"frequency_cm-1": 357, "symmetry": "B2", "area_percent_of_strongest": 2, "kinetic_energy_and_motion": "O 90%"}, {"frequency_cm-1": 362, "symmetry": "B1", "area_percent_of_strongest": "<1", "kinetic_energy_and_motion": "O 83%"}, {"frequency_cm-1": 364, "symmetry": "B2", "area_percent_of_strongest": 1, "kinetic_energy_and_motion": "O 74%"}, {"frequency_cm-1": 376, "symmetry": "B1", "area_percent_of_strongest": "<1", "kinetic_energy_and_motion": "O 74%, B 16%"}, {"frequency_cm-1": 389, "symmetry": "A1", "area_percent_of_strongest": 19, "kinetic_energy_and_motion": "O 92%; bends B₂O₇ groups"}, {"frequency_cm-1": 416, "symmetry": "A2", "area_percent_of_strongest": "<1", "kinetic_energy_and_motion": "O 89%; bends B₂O₇ groups"}, {"frequency_cm-1": 420, "symmetry": "B1", "area_percent_of_strongest": "<1", "kinetic_energy_and_motion": "O 89%; bends B₂O₇ groups"}, {"frequency_cm-1": 426, "symmetry": "B2", "area_percent_of_strongest": "<1", "kinetic_energy_and_motion": "O 88%; bends B₂O₇ groups"}, {"frequency_cm-1": 486, "symmetry": "A1", "area_percent_of_strongest": 3, "kinetic_energy_and_motion": "O 87%; bends B₂O₅ groups"}, {"frequency_cm-1": 487, "symmetry": "B2", "area_percent_of_strongest": 2, "kinetic_energy_and_motion": "O 87%"}, {"frequency_cm-1": 489, "symmetry": "A2", "area_percent_of_strongest": 1, "kinetic_energy_and_motion": "O 86%; bends B₂O₅ groups"}, {"frequency_cm-1": 501, "symmetry": "A1", "area_percent_of_strongest": 4, "kinetic_energy_and_motion": "O 91%"}, {"frequency_cm-1": 501, "symmetry": "B1", "area_percent_of_strongest": 1, "kinetic_energy_and_motion": "O 93%"}, {"frequency_cm-1": 510, "symmetry": "B1", "area_percent_of_strongest": "<1", "kinetic_energy_and_motion": "O 87%; bends B₂O₇ groups"}, {"frequency_cm-1": 511, "symmetry": "A1", "area_percent_of_strongest": 1, "kinetic_energy_and_motion": "O 98%"}, {"frequency_cm-1": 513, "symmetry": "A2", "area_percent_of_strongest": "<1", "kinetic_energy_and_motion": "O 94%; bends B₂O₇ groups"}, {"frequency_cm-1": 514, "symmetry": "B2", "area_percent_of_strongest": 1, "kinetic_energy_and_motion": "O 93%"}, {"frequency_cm-1": 533, "symmetry": "A2", "area_percent_of_strongest": "<1", "kinetic_energy_and_motion": "O 86%; bends B₂O₇ groups"}, {"frequency_cm-1": 539, "symmetry": "B2", "area_percent_of_strongest": "<1", "kinetic_energy_and_motion": "O 89%"}, {"frequency_cm-1": 542, "symmetry": "A1", "area_percent_of_strongest": 1, "kinetic_energy_and_motion": "O 81%; bends B₂O₇ groups"}, {"frequency_cm-1": 542, "symmetry": "B1", "area_percent_of_strongest": "<1", "kinetic_energy_and_motion": "O 87%; bends B₂O₅ groups"}, {"frequency_cm-1": 547, "symmetry": "A2", "area_percent_of_strongest": "<1", "kinetic_energy_and_motion": "O 92%"}, {"frequency_cm-1": 572, "symmetry": "B1", "area_percent_of_strongest": "<1", "kinetic_energy_and_motion": "O 92%; stretches Zn–O"}, {"frequency_cm-1": 577, "symmetry": "A1", "area_percent_of_strongest": 4, "kinetic_energy_and_motion": "O 96%; stretches Zn–O"}, {"frequency_cm-1": 580, "symmetry": "B2", "area_percent_of_strongest": 2, "kinetic_energy_and_motion": "O 90%"}, {"frequency_cm-1": 581, "symmetry": "A2", "area_percent_of_strongest": "<1", "kinetic_energy_and_motion": "O 90%; bends B₂O₇ groups"}, {"frequency_cm-1": 582, "symmetry": "B1", "area_percent_of_strongest": 2, "kinetic_energy_and_motion": "O 94%; bends B₂O₇ groups"}, {"frequency_cm-1": 583, "symmetry": "A1", "area_percent_of_strongest": 14, "kinetic_energy_and_motion": "O 97%"}, {"frequency_cm-1": 595, "symmetry": "B2", "area_percent_of_strongest": 1, "kinetic_energy_and_motion": "O 95%; bends B₂O₇ groups"}, {"frequency_cm-1": 603, "symmetry": "A2", "area_percent_of_strongest": 1, "kinetic_energy_and_motion": "O 95%"}, {"frequency_cm-1": 606, "symmetry": "B1", "area_percent_of_strongest": "<1", "kinetic_energy_and_motion": "O 84%, B 15%; bends B₂O₅ groups"}, {"frequency_cm-1": 608, "symmetry": "B2", "area_percent_of_strongest": "<1", "kinetic_energy_and_motion": "O 83%, B 16%; bends B₂O₅ groups"}, {"frequency_cm-1": 635, "symmetry": "A2", "area_percent_of_strongest": "<1", "kinetic_energy_and_motion": "O 70%, B 30%; bends B₂O₅ groups"}, {"frequency_cm-1": 639, "symmetry": "A1", "area_percent_of_strongest": 13, "kinetic_energy_and_motion": "O 70%, B 30%; bends B₂O₅ groups"}, {"frequency_cm-1": 656, "symmetry": "B2", "area_percent_of_strongest": "<1", "kinetic_energy_and_motion": "O 84%; bends B₂O₇ groups"}, {"frequency_cm-1": 661, "symmetry": "B1", "area_percent_of_strongest": 1, "kinetic_energy_and_motion": "O 86%; bends B₂O₇ groups"}, {"frequency_cm-1": 674, "symmetry": "B2", "area_percent_of_strongest": "<1", "kinetic_energy_and_motion": "O 93%; bends B₂O₇ groups"}, {"frequency_cm-1": 674, "symmetry": "B1", "area_percent_of_strongest": "<1", "kinetic_energy_and_motion": "O 94%; bends B₂O₇ groups"}, {"frequency_cm-1": 699, "symmetry": "A2", "area_percent_of_strongest": "<1", "kinetic_energy_and_motion": "O 96%; bends B₂O₇ groups"}, {"frequency_cm-1": 700, "symmetry": "A1", "area_percent_of_strongest": 61, "kinetic_energy_and_motion": "O 96%; bends B₂O₇ groups"}, {"frequency_cm-1": 706, "symmetry": "B1", "area_percent_of_strongest": "<1", "kinetic_energy_and_motion": "B 68%, O 32%; bends B₂O₅ groups"}, {"frequency_cm-1": 707, "symmetry": "B2", "area_percent_of_strongest": "<1", "kinetic_energy_and_motion": "B 65%, O 34%; bends B₂O₅ groups"}, {"frequency_cm-1": 716, "symmetry": "A1", "area_percent_of_strongest": 2, "kinetic_energy_and_motion": "B 61%, O 38%; bends B₂O₅ groups"}, {"frequency_cm-1": 719, "symmetry": "A2", "area_percent_of_strongest": "<1", "kinetic_energy_and_motion": "B 59%, O 41%; bends B₂O₅ groups"}, {"frequency_cm-1": 747, "symmetry": "A2", "area_percent_of_strongest": 1, "kinetic_energy_and_motion": "O 87%; stretches B–O symmetrically"}, {"frequency_cm-1": 748, "symmetry": "A1", "area_percent_of_strongest": 12, "kinetic_energy_and_motion": "O 86%; stretches B–O symmetrically"}, {"frequency_cm-1": 760, "symmetry": "B2", "area_percent_of_strongest": "<1", "kinetic_energy_and_motion": "O 52%, B 48%; stretches B–O"}, {"frequency_cm-1": 790, "symmetry": "B1", "area_percent_of_strongest": "<1", "kinetic_energy_and_motion": "O 54%, B 46%; stretches B–O"}, {"frequency_cm-1": 816, "symmetry": "A1", "area_percent_of_strongest": "<1", "kinetic_energy_and_motion": "B 78%, O 22%; stretches B–O antisymmetrically"}, {"frequency_cm-1": 832, "symmetry": "B1", "area_percent_of_strongest": "<1", "kinetic_energy_and_motion": "B 69%, O 31%; stretches B–O antisymmetrically"}, {"frequency_cm-1": 833, "symmetry": "A2", "area_percent_of_strongest": "<1", "kinetic_energy_and_motion": "O 83%, B 17%; stretches B–O symmetrically"}, {"frequency_cm-1": 833, "symmetry": "A1", "area_percent_of_strongest": 1, "kinetic_energy_and_motion": "O 82%, B 18%; stretches B–O symmetrically"}, {"frequency_cm-1": 849, "symmetry": "A2", "area_percent_of_strongest": 2, "kinetic_energy_and_motion": "B 73%, O 26%; stretches B–O antisymmetrically"}, {"frequency_cm-1": 874, "symmetry": "B2", "area_percent_of_strongest": 3, "kinetic_energy_and_motion": "B 68%, O 31%; stretches B–O antisymmetrically"}, {"frequency_cm-1": 892, "symmetry": "A2", "area_percent_of_strongest": 4, "kinetic_energy_and_motion": "B 81%, O 19%; stretches B–O antisymmetrically"}, {"frequency_cm-1": 896, "symmetry": "A1", "area_percent_of_strongest": 2, "kinetic_energy_and_motion": "B 80%, O 19%; stretches B–O antisymmetrically"}, {"frequency_cm-1": 905, "symmetry": "B2", "area_percent_of_strongest": "<1", "kinetic_energy_and_motion": "B 78%, O 21%; stretches B–O antisymmetrically"}, {"frequency_cm-1": 909, "symmetry": "B1", "area_percent_of_strongest": "<1", "kinetic_energy_and_motion": "B 81%, O 19%; stretches B–O antisymmetrically"}, {"frequency_cm-1": 969, "symmetry": "A1", "area_percent_of_strongest": 3, "kinetic_energy_and_motion": "B 78%, O 22%; stretches B–O"}, {"frequency_cm-1": 974, "symmetry": "A2", "area_percent_of_strongest": 3, "kinetic_energy_and_motion": "B 77%, O 23%; stretches B–O"}, {"frequency_cm-1": 976, "symmetry": "B2", "area_percent_of_strongest": "<1", "kinetic_energy_and_motion": "O 76%, B 23%; stretches B–O antisymmetrically"}, {"frequency_cm-1": 982, "symmetry": "B1", "area_percent_of_strongest": "<1", "kinetic_energy_and_motion": "O 74%, B 26%; stretches B–O antisymmetrically"}, {"frequency_cm-1": 1016, "symmetry": "B2", "area_percent_of_strongest": 2, "kinetic_energy_and_motion": "O 97%; stretches B–O"}, {"frequency_cm-1": 1017, "symmetry": "B1", "area_percent_of_strongest": "<1", "kinetic_energy_and_motion": "O 97%; stretches B–O"}, {"frequency_cm-1": 1183, "symmetry": "B1", "area_percent_of_strongest": "<1", "kinetic_energy_and_motion": "B 59%, O 41%; stretches B–O"}, {"frequency_cm-1": 1194, "symmetry": "B2", "area_percent_of_strongest": "<1", "kinetic_energy_and_motion": "B 60%, O 40%; stretches B–O"}, {"frequency_cm-1": 1257, "symmetry": "A1", "area_percent_of_strongest": 4, "kinetic_energy_and_motion": "B 69%, O 31%; stretches B–O symmetrically"}, {"frequency_cm-1": 1260, "symmetry": "A2", "area_percent_of_strongest": "<1", "kinetic_energy_and_motion": "B 69%, O 31%; stretches B–O symmetrically"}, {"frequency_cm-1": 1359, "symmetry": "B2", "area_percent_of_strongest": 3, "kinetic_energy_and_motion": "B 73%, O 27%; stretches B–O antisymmetrically"}, {"frequency_cm-1": 1369, "symmetry": "B1", "area_percent_of_strongest": 3, "kinetic_energy_and_motion": "B 73%, O 27%; stretches B–O antisymmetrically"}, {"frequency_cm-1": 1374, "symmetry": "A1", "area_percent_of_strongest": 4, "kinetic_energy_and_motion": "B 75%, O 25%; stretches B–O antisymmetrically"}, {"frequency_cm-1": 1379, "symmetry": "A2", "area_percent_of_strongest": "<1", "kinetic_energy_and_motion": "B 74%, O 26%; stretches B–O antisymmetrically"}], "optical_modes_by_where_symmetry_allows_them": {"Raman": "35A2", "Raman and infrared": "34A1 + 36B1 + 36B2"}, "mean_electronic_permittivity": 4.27}, "structure": {"cell": {"a": 10.832, "b": 11.007, "c": 4.903}, "sites": [["Bi", "4c", 0.0155, 0.1873, 0], ["Bi", "4c", 0.1801, 0.5326, -0.0025], ["Zn", "4c", 0.241, 0.2597, 0.5087], ["B", "4c", 0.0151, 0.6271, 0.4552], ["B", "4c", 0.1158, 0.9801, 0.495], ["O", "2a", 0, 0, 0.6196], ["O", "2b", 0, 0.5, 0.3651], ["O", "4c", 0.0214, 0.6411, 0.751], ["O", "4c", 0.086, 0.298, 0.3315], ["O", "4c", 0.1306, 0.672, 0.3134], ["O", "4c", 0.1346, 0.0233, 0.2399], ["O", "4c", 0.198, 0.9157, 0.6429], ["O", "4c", 0.2, 0.175, 0.8421]], "relaxed_in": "r²SCAN", "starting_structure": "a measured one from the Crystallography Open Database"}, "ground_state": {"method": "r²SCAN", "program": "dft", "energy_above_hull_meV_per_atom": 0, "magnetic_order": "none"}, "notes_on_the_results": {"notes": ["In the vibration at 77 cm⁻¹, with the largest move of an atom taken as 0.1 Å, the first-order changes of length include 0.00 to +0.04 Å for Bi–O (2.15 to 2.53 Å long, and changing most at 2.51).", "For the three strongest lines, the sites with at least 15% of the kinetic energy are: Bi2 (39%) and Bi1 (21%) in the A1 line at 77 cm⁻¹; O3 (33%), O4 (25%) and O5 (23%) in the A1 line at 700 cm⁻¹; Bi1 (30%), Bi2 (27%) and Zn (25%) in the A1 line at 142 cm⁻¹. An element's sites are numbered in the structure's order.", "Polar modes are given at their transverse frequencies, with only the Raman area that is scattered within about 15 cm⁻¹ of those. Their longitudinal and oblique waves scatter at other frequencies, up to 1421 cm⁻¹, and are left out of the lines, the total and the shares.", "The remaining notes are on the crystal's structure and ground state.", "The ground state's band edges weren't searched for again with spin–orbit coupling, so its gap with that may be too wide.", "Without spin–orbit coupling, a wide gap in r²SCAN of an oxide of Bi is typically within about 10% of the measured edge of absorption."]}, "run_times": {"this_property": ["r²SCAN DFPT Γ-point phonons, permittivity and Born charges with their ground state (48 atoms, 16 k-points, further k-points of its own for the field's response): 4.3 min on 16 vCPUs (AMD EPYC).", "r²SCAN DFPT Raman tensors and χ⁽²⁾ with their ground state (48 atoms, 6 k-points, 48-point k-mesh for the density and further k-points of its own for the field's response): 4.2 min on 16 vCPUs (Intel Xeon).", "Together these used 2.3 vCPU-hours."]}}